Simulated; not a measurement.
{"formula": "NH4K5Zn4Sn5S17", "space_group": "I-4m2", "property": "large polarons", "method": {"name": "r²SCAN+rVV10, by Fröhlich's model and Feynman's solution of it, from the band masses, the Born charges and the vibrations at Γ, with the response to a field in r²SCAN", "program": "dft", "known_error": "In our tests on six simple semiconductors and halides, the electrons' coupling lay within 20% of the value that follows from measurements in five (listed by Devreese, arXiv:cond-mat/0004497) and was half of it in CuCl (whose measured phonon we took from memory), and holes, edges of d or f bands and compounds of Pb, Bi or Po weren't tested."}, "notes": ["Spin–orbit coupling is left out. Where an edge is made of the levels of Sn, other than s levels, it can change that carrier's mass severalfold, and the other values change with the mass.", "Masses are in electron masses, at the polar phonons' energy from each band edge, and α is the Fröhlich coupling. The model leaves out short-range forces, which can trap a carrier whatever its α.", "Here k is in the reciprocal vectors of the cell that is given.", "The remaining notes are on the crystal's structure and ground state.", "The gap in r²SCAN+rVV10 is typically 20 to 30% too narrow, by our tests."], "caution": "Some of these results are doubtful; see the notes after them.", "values": {"electron_frohlich_coupling": null, "electron_polaron_binding_meV": null, "electron_polaron_mass_m_e": null, "hole_frohlich_coupling": null, "hole_polaron_binding_meV": null, "hole_polaron_mass_m_e": null, "mean_longitudinal_polar_phonon_meV": null}, "structure": {"cell": {"a": 13.813, "c": 9.343}, "sites": [["K", "2a", 0, 0, 0], ["K", "8g", 0.2636, 0.2636, 0], ["Zn", "8i", 0.1386, 0, 0.3583], ["Sn", "2c", 0, 0.5, 0.25], ["Sn", "8i", 0.224, 0, 0.7285], ["N", "2d", 0, 0.5, 0.75], ["H", "8i", 0.44, 0, 0.1855], ["S", "2b", 0, 0, 0.5], ["S", "8i", 0.2825, 0, 0.4886], ["S", "8i", 0.3585, 0, 0.9022], ["S", "16j", 0.1363, 0.1428, 0.7872]], "relaxed_in": "r²SCAN+rVV10", "starting_structure": "a measured one from the Crystallography Open Database"}, "ground_state": {"method": "r²SCAN+rVV10", "program": "dft", "energy_above_hull_meV_per_atom": 17, "magnetic_order": "none"}, "notes_on_the_results": {"notes": ["A vibration at Γ is imaginary, at 65i cm⁻¹, so the crystal would distort. That vibration's kinetic energy is 90% H.", "ε∞ is 3.98. What follows is for the undistorted crystal, and leaves out any vibration that stays imaginary with the long wave's own field. By the others, 1/ε∞ − 1/ε₀, as a mean over directions, is 1.15, which is over 1/ε∞, as it can be only in an unstable crystal. The longitudinal polar modes that screen most lie between 1 and 8 meV. One mean stands for them only roughly. Of all this, only ε∞ counts as a value.", "Electrons, at Γ: the conductivity mass is 0.34, and α uses ⟨√m⟩² = 0.34. Summed over the polar modes, α is 56.49, and with a mean phonon of 2 meV the length √(ħ/2mω) is 69.0 Å. The polaron is bound by 807 meV, and its mass is 69000. The polaron's binding and mass are unsure, since so strongly coupled a carrier may well trap itself and hop, which a large polaron's model doesn't describe. None of these numbers for the electrons counts as a value, since the crystal would distort.", "Holes, at a point near k = (0, 0, 0.47): the conductivity mass is 1.3, and α uses ⟨√m⟩² = 1.3. Summed over the polar modes, α is 112.33, and with a mean phonon of 2 meV the length √(ħ/2mω) is 34.8 Å. The polaron is bound by 3160 meV, and its mass is 4200000. The polaron's binding and mass are unsure, since so strongly coupled a carrier may well trap itself and hop, which a large polaron's model doesn't describe. None of these numbers for the holes counts as a value, since the crystal would distort."]}, "run_times": {"this_property": ["r²SCAN+rVV10 finite-difference Γ-point phonons with their ground state (36 atoms, 3×3×3 k-mesh): 15 min on 16 vCPUs (Intel Xeon).", "r²SCAN DFPT permittivity and Born charges with their ground state (36 atoms, 3×3×3 k-mesh, further k-points of its own for the field's response): 47 s on 16 vCPUs (AMD EPYC).", "r²SCAN+rVV10 single point with band energies, 3 runs (36 atoms, 3×3×3 k-mesh): from 24 s (bands at 1 k-point) to 94 s (bands at 49 k-points) on 16 vCPUs (Intel Xeon), summing to 3.4 min.", "Together these used 5.1 vCPU-hours."]}}